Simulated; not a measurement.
{"formula": "BaPt2GaSn", "space_group": "P4/nmm", "property": "electric field gradients and quadrupole couplings", "method": {"name": "r²SCAN", "program": "dft", "known_error": "These runs use's own PAW data, which differ from the ground state's."}, "notes": ["The gradients are for atoms at rest. Vzz is the tensor's principal value of largest size. A coupling is the size of eQVzz/h, for the isotope's tabulated quadrupole moment Q (Stone, IAEA, INDC(NDS)-0833, 2021). A site's number counts its element's sites in the structure's order.", "Spin–orbit coupling is left out, which can move the gradients at and beside Pt and Sn. In our tests it moved some heavy elements' by next to nothing, and Bi's in Bi₂Se₃ by over half."], "caution": "Some of these results are doubtful; see the notes after them.", "values": {"sites": {"Ba": {"Vzz_1e21_V_per_m2": -2.92, "asymmetry": 0.0, "isotope": "137Ba", "quadrupole_coupling_size_MHz": 16.6, "highest_NQR_line_MHz": 8.32}, "Pt1": {"Vzz_1e21_V_per_m2": 7.94, "asymmetry": 0.0, "Vzz_axis": "along c"}, "Pt2": {"Vzz_1e21_V_per_m2": -5.85, "asymmetry": 0.0, "Vzz_axis": "along c (towards a neighbouring Sn)"}, "Ga": {"Vzz_1e21_V_per_m2": 3.9, "asymmetry": 0.0, "isotope": "69Ga", "quadrupole_coupling_size_MHz": 16.1, "highest_NQR_line_MHz": 8.05}, "Sn": {"Vzz_1e21_V_per_m2": 0.14, "asymmetry": 0.0}}}, "structure": {"origin_choice": 2, "cell": {"a": 4.675, "c": 10.451}, "sites": [["Ba", "2c", 0.25, 0.25, 0.2562], ["Pt", "2a", 0.75, 0.25, 0], ["Pt", "2c", 0.25, 0.25, 0.6077], ["Ga", "2b", 0.75, 0.25, 0.5], ["Sn", "2c", 0.25, 0.25, 0.8729]], "relaxed_in": "r²SCAN", "starting_structure": "a guess, made by putting other elements into a known structure and scaling its cell"}, "ground_state": {"method": "r²SCAN", "program": "dft", "energy_above_hull_meV_per_atom": 55, "magnetic_order": "none"}, "notes_on_the_results": {"notes": ["By Löwdin's projections in the DFT code, Pt1's d orbitals hold 9.12 electrons, and dxy + dx²−y² − (dxz + dyz)/2 − dz² is −0.02, with z along the axis of Vzz; Pt2's d orbitals hold 9.06 electrons, and dxy + dx²−y² − (dxz + dyz)/2 − dz² is −0.06, with z along the axis of Vzz. These counts move charge from anions to cations, so they compare only between sites with like neighbours, and to about 0.03 electron. A positive imbalance makes Vzz more positive, but uneven p orbitals, which aren't counted, often outweigh it.", "The gradient at Pt1 and Pt2 is what is left of large parts that cancel.", "At Ba, Ga and Sn, a coarser mesh of k-points may change the gradient by up to a quarter, or by 0.04 × 10²¹ V/m² where it is small.", "We haven't compared a gradient at Pt1 and Pt2 with measurement, so the known error doesn't cover it."]}, "run_times": {"this_property": ["r²SCAN single point with electric field gradients (10 atoms, 1,690 k-points): 87 s on 4 vCPUs (Intel Xeon).", "r²SCAN single point with electric field gradients on a coarser k-mesh as a check (10 atoms, 784 k-points): 26 s on 4 vCPUs (Intel Xeon).", "r²SCAN single point (10 atoms, 384 k-points): 27 s on 4 vCPUs (AMD EPYC).", "Together these used 9.3 vCPU-minutes."]}}